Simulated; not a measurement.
{"formula": "Ba2RhZn4", "space_group": "I4/mmm", "property": "plasma frequency and Fermi velocity", "method": {"name": "r²SCAN", "program": "The DFT code and BoltzTraP2 26.3.1", "known_error": "In our tests on 28 metals, its plasma frequencies missed the measured ones by 13% in the median and were mostly too high, most of all in the magnets Fe and FeSn, at 1.7 and 2.6 times the measured."}, "notes": ["BoltzTraP2 interpolated the bands from 264 irreducible k-points. The sums over the Fermi surface are at 300 K, without spin–orbit coupling. The plasma frequency is Drude's, unscreened. All electrons are taken to have one mean free path λ, which isn't calculated. Correlations that make electrons heavier are left out."], "structure": {"cell": {"a": 4.888, "c": 16.742}, "sites": [["Ba", "4e", 0, 0, 0.3558], ["Rh", "2a", 0, 0, 0], ["Zn", "4c", 0, 0.5, 0], ["Zn", "4e", 0, 0, 0.1416]], "relaxed_in": "r²SCAN", "starting_structure": "a calculated one from the Alexandria database"}, "values": {"plasma_frequency_eV": 2.48, "rms_fermi_velocity_1e5_m_per_s": 3.28, "resistivity_times_mean_free_path_1e-16_ohm_m2": 28.8, "lowest_plasma_frequency_eV": 2.31, "highest_plasma_frequency_eV": 2.78, "resistivity_times_mean_free_path_along_best_axis_1e-16_ohm_m2": 26.7, "resistivity_times_mean_free_path_along_worst_axis_1e-16_ohm_m2": 29.9}, "ground_state": {"method": "r²SCAN", "program": "dft", "energy_above_hull_meV_per_atom": 85, "magnetic_order": "none"}, "notes_on_the_results": {"notes": ["The plasma frequency is 2.31 eV in the ab plane and 2.78 along c, with a root mean square of 2.48. On their own k-mesh, these sums have 0.62 states per eV and atom at the Fermi level.", "The resistivity times λ is 29.9 × 10⁻¹⁶ Ω m² in the ab plane and 26.7 along c, with a harmonic mean of 28.8."]}, "run_times": {"this_property": ["r²SCAN single point with band energies, 2 runs (7 atoms, 243 k-points): 23 s (bands at 46 k-points) and 25 s (bands at 108 k-points) on 4 vCPUs (Intel Xeon).", "r²SCAN single point with band energies, 3 runs (7 atoms, 243 k-points): from 7 s (bands at 264 k-points) to 15 s (bands at 320 k-points) on 16 vCPUs, summing to 34 s.", "BoltzTraP2, band interpolation and Boltzmann transport, 3 runs (7 atoms, 5 bands): from 3 s (46 irreducible k-points) to 3 s (264 irreducible k-points) on 4 vCPUs (AMD EPYC), summing to 9 s.", "Together these used 13 vCPU-minutes."]}}